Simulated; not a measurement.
{"property": "hyperfine couplings of a paramagnetic defect, as ESR and ENDOR would see them", "host": "diamond", "formula": "C", "defect": "B on a site of C next to a vacancy of C", "symbol": "B_C–v_C", "charge": 0, "spin_S": "1/2", "method": "Every coupling is calculated by DFT, and not measured, in the plane-wave PAW program VASP 6.6.1 (a patched build), with the tensors as in Szász, Hornos, Marsman and Gali (Phys. Rev. B 88, 075202). Each is under its method's name: the screened hybrid HSE06; DD-PBE0, an unscreened hybrid with a share of 1/ε∞ = 0.173 of exact exchange (with ε∞ from r²SCAN in our DFT code); the meta-GGA r²SCAN; or the GGA PBEsol. With less exact exchange a trapped carrier tends to spread further. The cell has 216 sites, on r²SCAN's lattice from our DFT code, with the Γ point alone, a cutoff of 400 eV and the PAW files B and C. The starting structure and the spin came from an earlier search over sites, shapes and spins, in r²SCAN and HSE06 in our DFT code. HSE06 relaxed it at that spin, aiming at forces under 0.05 eV/Å. Each method was then made self-consistent at that one structure and spin, from HSE06's orbitals. The contact term includes VASP's perturbative term for the core's polarisation at B and C, which VASP finds with a GGA's potential in every method. The calculation is scalar-relativistic, with no spin–orbit coupling, and so has no g shift and no orbital term. It has no vibrations either. Nuclear spins, moments and abundances are from EasySpin's table, after Stone (IAEA INDC(NDS)-0658 and 0650).", "lab_check": "For nuclei other than transition-metal guests' own, the method passed its check against 73 measured couplings of 45 centres: HSE06's median error in a coupling's size was 7%, with 65 within 30%. DD-PBE0's was 7%, r²SCAN's 10% and PBEsol's 19%. HSE06's median error in 16 measured quadrupole couplings' sizes was 8%, and 58 of 71 centres had the point group of their source's model. Signs weren't checked, and many of the measured values were read from abstracts or from others' tables. Another 8 measured centres have no finished calculation.", "known_error": "In tests in HSE06 on a few centres, the largest coupling of the atom with the most spin changed by up to 7% in a cell twice as large (5 centres, in SiC, AlN, Si₃N₄ and HfO₂), by up to 3% with a higher cutoff and finer grids (9 centres), and by under 1% when relaxed further (10). In the first two of those tests, weaker couplings changed by up to 11% and 6%. All of those were at the Γ point. For five more centres in smaller cells of InGaZnO₄, In₂O₃ and ZnO, three of them at a mean-value point, the higher cutoff and finer grids changed none by over 4%. In narrower gaps the spin reaches further, and the errors are larger: for Se⁺ in Si, in PBEsol, 512 sites on a mesh changed the nearest Si's coupling by about 20%, and a weaker one by over a factor of two. Each PAW file was tested on a few small radicals or free ions, against all-electron X2C in PySCF in the same functional, with the coupling's operator by our own code. Each isotope below has VASP's error in a for the worst test with s-like spin, and for the worst with pure p or d spin, whose a comes from polarisation alone, where there was such a test. Those errors are percentages of the all-electron HSE06 value, and a positive one lies on the side away from zero. With p or d spin, much of r²SCAN's and PBEsol's difference from HSE06 in a is this error in the core's treatment, so b and the atoms' spins compare the functionals more fairly. The field gradients weren't tested in that way. Quadrupole couplings of B, Zn, Ga, Ge and In may be somewhat off. Searching 61 defects again, with three times the random moves, found a lower state at 7 of their 183 stable charges (4%).", "definitions": "Couplings are for H = S·A·I, with the state's whole spin S, and include the sign of the isotope's magnetic moment. The isotropic part a is the contact term. The axial part b is half of the dipolar principal value of largest size, so an axial tensor has a + 2b along its axis and a − b across it. At g = 2, 28.0 MHz splits a line by 1 mT. Vzz is the electric field gradient's principal value of largest size, and η is |Vxx − Vyy|/|Vzz|. In the methods other than HSE06, b and Vzz are from the principal values whose axes lie nearest to HSE06's. An atom's spin is the net spin, in electrons, of all the space that is nearer to it than to any other atom, so a vacancy's is shared among its neighbours. The parts by angular momentum are those within its PAW sphere, which misses much of a diffuse orbital and can take in some of a neighbour's. Places are in Å from the defect's middle. They and the axes are in the Cartesian frame of the primitive cell below. A small v is a vacancy.", "notes": ["In HSE06 the opposed spins add to -0.30, with up to -0.23 on one atom. If that is a further unpaired electron, and not just polarisation, one determinant isn't a pure spin state, and these couplings lack the projection on to one, which can change them by a third or more."], "structure_in_HSE06": {"in_words": "One B lies on a 4-fold site of C, with 3 C at 1.55 Å. A 4-fold site of C is empty, 1.65 Å from the B.", "atoms_as_element_x_y_z_spin": ["B 0.47 0.47 0.48 -0.01", "C -0.52 1.32 1.31 0.00", "C 1.32 -0.52 1.31 0.00", "C 1.31 1.31 -0.53 0.01", "C -1.41 -1.41 0.46 -0.23", "C -1.45 0.49 -1.41 0.51", "C 0.50 -1.45 -1.42 0.51"]}, "spin_on_all_atoms_by_element": {"HSE06": {"B": -0.01, "C": 1.01}, "DD-PBE0": {"B": -0.01, "C": 1.01}, "r²SCAN": {"B": -0.02, "C": 1.02}, "PBEsol": {"B": -0.01, "C": 1.0}}, "isotopes": {"¹¹B": {"I": "3/2", "γ/2π_MHz/T": 13.663, "Q_barn": 0.04059, "natural_abundance_percent": 80.1, "tests_on_radicals": {"with s-like spin": {"all_electron_a_in_HSE06_MHz": 375, "VASP's_error_percent": {"HSE06": 1, "r²SCAN": 2, "PBEsol": 4}}, "with pure p spin": {"all_electron_a_in_HSE06_MHz": -22.0, "VASP's_error_percent": {"HSE06": 99, "r²SCAN": -81, "PBEsol": 5}}, "VASP's_error_in_b_in_HSE06_percent": 2}}, "¹³C": {"I": "1/2", "γ/2π_MHz/T": 10.708, "natural_abundance_percent": 1.07, "tests_on_radicals": {"with s-like spin": {"all_electron_a_in_HSE06_MHz": 288, "VASP's_error_percent": {"HSE06": 1, "r²SCAN": 9, "PBEsol": 5}}, "with pure p spin": {"all_electron_a_in_HSE06_MHz": 83.2, "VASP's_error_percent": {"HSE06": 5, "r²SCAN": 40, "PBEsol": 19}}, "VASP's_error_in_b_in_HSE06_percent": 3}}}, "about_the_shells": "No symmetry was imposed on the runs. The approximate point group has those of the crystal's operations that keep the nearby atoms within 0.07 Å (0.2 Å in a flexible network, if its bonds match), and the main spins and their couplings within 15%, in HSE06 or on a mesh if one was run. Spins and tensors are averaged over it, since the supercell and its k-point often have less symmetry than the defect. Where they split like nuclei by more than that, the group found is too low. A shell is the nuclei of one element that lie about as far from the defect's middle and whose principal values match within about 5% of the largest, by symmetry or by chance. Its values are their mean, and its place, neighbours and axis are those of one of them. Only the defect's own atoms, those with the most spin and the most strongly coupled are given, and none that lies nearly as close to the defect's image in the next cell. The values are for one frozen structure, whose spin can be gathered on fewer atoms than ESR finds. A real centre that hops or tunnels between like distortions shows their average, and one on another of the host's sites may differ.", "approximate_point_group": "Cs", "shells": [{"nucleus": "¹¹B", "count": 1, "role": "the defect's own", "place_Å": "0.47 0.47 0.48", "from_the_nearest_atom_with_the_most_spin_Å": 2.69, "neighbours": "3 C at 1.55 Å", "spin_on_each_atom": {"HSE06": -0.011, "DD-PBE0": -0.011, "r²SCAN": -0.017, "PBEsol": -0.006}, "spin_in_its_sphere_in_HSE06": {"s": -0.001, "p": -0.009}, "isotropic_a_MHz": {"HSE06": -3.8, "DD-PBE0": -3.73, "r²SCAN": -5.44, "PBEsol": -2.56}, "core's_part_of_a_in_HSE06_MHz": 1.4, "axial_b_MHz": {"HSE06": -0.79, "DD-PBE0": -0.71, "r²SCAN": -1.17, "PBEsol": -0.24}, "principal_values_in_HSE06_MHz": [-5.38, -3.59, -2.44], "axis_of_b_in_HSE06": "0.16 0.16 0.97", "quadrupole_coupling_eQVzz/h_MHz": {"HSE06": 5.11, "DD-PBE0": 5.02, "r²SCAN": 5.0, "PBEsol": 4.67}, "η_in_HSE06": 0.02}, {"nucleus": "¹³C", "count": 2, "role": "the one with the most spin in HSE06", "place_Å": "-1.45 0.49 -1.41", "neighbours": "3 C at 1.49 to 1.51 Å", "spin_on_each_atom": {"HSE06": 0.514, "DD-PBE0": 0.485, "r²SCAN": 0.509, "PBEsol": 0.398}, "spin_in_its_sphere_in_HSE06": {"s": 0.035, "p": 0.299}, "isotropic_a_MHz": {"HSE06": 186, "DD-PBE0": 175, "r²SCAN": 223, "PBEsol": 144}, "core's_part_of_a_in_HSE06_MHz": -61.7, "axial_b_MHz": {"HSE06": 54.1, "DD-PBE0": 51.6, "r²SCAN": 55.7, "PBEsol": 42.7}, "principal_values_in_HSE06_MHz": [294, 132, 132], "axis_of_b_in_HSE06": "-0.58 0.59 -0.57"}, {"nucleus": "¹³C", "count": 1, "place_Å": "-1.41 -1.41 0.46", "from_the_nearest_atom_with_the_most_spin_Å": 2.67, "neighbours": "3 C at 1.50 to 1.51 Å", "spin_on_each_atom": {"HSE06": -0.235, "DD-PBE0": -0.185, "r²SCAN": -0.203, "PBEsol": -0.055}, "spin_in_its_sphere_in_HSE06": {"s": -0.012, "p": -0.135}, "isotropic_a_MHz": {"HSE06": -55.9, "DD-PBE0": -41.9, "r²SCAN": -58.1, "PBEsol": -8.82}, "core's_part_of_a_in_HSE06_MHz": 28.1, "axial_b_MHz": {"HSE06": -23.7, "DD-PBE0": -18.9, "r²SCAN": -21.3, "PBEsol": -5.84}, "principal_values_in_HSE06_MHz": [-103, -32.9, -31.5], "axis_of_b_in_HSE06": "-0.57 -0.57 0.59"}, {"nucleus": "¹³C", "count": 2, "place_Å": "-3.16 2.21 -1.37", "from_the_nearest_atom_with_the_most_spin_Å": 2.43, "neighbours": "4 C at 1.53 to 1.55 Å", "spin_on_each_atom": {"HSE06": 0.032, "DD-PBE0": 0.031, "r²SCAN": 0.032, "PBEsol": 0.028}, "spin_in_its_sphere_in_HSE06": {"s": 0.004, "p": 0.021}, "isotropic_a_MHz": {"HSE06": 26.4, "DD-PBE0": 24.9, "r²SCAN": 28.9, "PBEsol": 21.2}, "core's_part_of_a_in_HSE06_MHz": -4.02, "axial_b_MHz": {"HSE06": 4.23, "DD-PBE0": 4.09, "r²SCAN": 4.35, "PBEsol": 3.66}, "principal_values_in_HSE06_MHz": [34.9, 22.2, 22.1], "axis_of_b_in_HSE06": "0.62 -0.61 0.49"}, {"nucleus": "¹³C", "count": 2, "place_Å": "-3.15 0.42 -3.15", "from_the_nearest_atom_with_the_most_spin_Å": 2.44, "neighbours": "4 C at 1.54 to 1.56 Å", "spin_on_each_atom": {"HSE06": 0.029, "DD-PBE0": 0.028, "r²SCAN": 0.03, "PBEsol": 0.025}, "spin_in_its_sphere_in_HSE06": {"s": 0.004, "p": 0.019}, "isotropic_a_MHz": {"HSE06": 24.7, "DD-PBE0": 23.3, "r²SCAN": 27.3, "PBEsol": 19.8}, "core's_part_of_a_in_HSE06_MHz": -3.69, "axial_b_MHz": {"HSE06": 3.84, "DD-PBE0": 3.7, "r²SCAN": 3.95, "PBEsol": 3.24}, "principal_values_in_HSE06_MHz": [32.4, 21.0, 20.7], "axis_of_b_in_HSE06": "0.61 -0.54 0.59"}, {"nucleus": "¹³C", "count": 2, "place_Å": "-1.37 2.20 -3.15", "from_the_nearest_atom_with_the_most_spin_Å": 2.44, "neighbours": "4 C at 1.54 to 1.56 Å", "spin_on_each_atom": {"HSE06": 0.029, "DD-PBE0": 0.028, "r²SCAN": 0.03, "PBEsol": 0.025}, "spin_in_its_sphere_in_HSE06": {"s": 0.004, "p": 0.018}, "isotropic_a_MHz": {"HSE06": 24.3, "DD-PBE0": 23.0, "r²SCAN": 26.8, "PBEsol": 19.5}, "core's_part_of_a_in_HSE06_MHz": -3.66, "axial_b_MHz": {"HSE06": 3.89, "DD-PBE0": 3.73, "r²SCAN": 3.98, "PBEsol": 3.23}, "principal_values_in_HSE06_MHz": [32.1, 20.6, 20.3], "axis_of_b_in_HSE06": "-0.53 0.61 -0.59"}, {"nucleus": "¹³C", "count": 2, "place_Å": "-0.46 -2.25 -2.24", "from_the_nearest_atom_with_the_most_spin_Å": 1.5, "neighbours": "4 C at 1.50 to 1.56 Å", "spin_on_each_atom": {"HSE06": -0.003, "DD-PBE0": -0.002, "r²SCAN": -0.006, "PBEsol": 0.001}, "spin_in_its_sphere_in_HSE06": {"s": -0.003, "p": -0.011}, "isotropic_a_MHz": {"HSE06": -15.9, "DD-PBE0": -14.2, "r²SCAN": -15.6, "PBEsol": -10.5}, "core's_part_of_a_in_HSE06_MHz": 1.9, "axial_b_MHz": {"HSE06": 1.16, "DD-PBE0": 1.14, "r²SCAN": 1.18, "PBEsol": 1.01}, "principal_values_in_HSE06_MHz": [-17.6, -16.6, -13.6], "axis_of_b_in_HSE06": "0.25 0.76 0.59"}, {"nucleus": "¹³C", "count": 2, "place_Å": "1.31 -0.48 -2.25", "from_the_nearest_atom_with_the_most_spin_Å": 1.51, "neighbours": "4 C at 1.51 to 1.56 Å", "spin_on_each_atom": {"HSE06": 0.0, "DD-PBE0": 0.0, "r²SCAN": -0.004, "PBEsol": 0.002}, "spin_in_its_sphere_in_HSE06": {"s": -0.002, "p": -0.008}, "isotropic_a_MHz": {"HSE06": -15.1, "DD-PBE0": -13.6, "r²SCAN": -14.8, "PBEsol": -10.0}, "core's_part_of_a_in_HSE06_MHz": 1.38, "axial_b_MHz": {"HSE06": 1.47, "DD-PBE0": 1.36, "r²SCAN": 1.46, "PBEsol": 1.02}, "principal_values_in_HSE06_MHz": [-17.1, -16.2, -12.2], "axis_of_b_in_HSE06": "0.74 0.26 -0.62"}], "agreement_between_methods": {"about": "Each is against HSE06. The overlap is 1 − Σ|s − s′|/Σ(|s| + |s′|) over all atoms, and is 1 where their spins are the same. The counts and the mean are over the shells above that have a principal value of 5 MHz or more in HSE06, and the mean is of the changes' sizes, in the principal value whose axis lies nearest to that of HSE06's largest.", "DD-PBE0": {"overlap_of_the_atoms'_spins": 0.96, "shells_with_the_same_sign_of_a": "8 of 8", "same_strongest_shell": true, "mean_change_in_the_largest_principal_value_percent": 8}, "r²SCAN": {"overlap_of_the_atoms'_spins": 0.97, "shells_with_the_same_sign_of_a": "8 of 8", "same_strongest_shell": true, "mean_change_in_the_largest_principal_value_percent": 11}, "PBEsol": {"overlap_of_the_atoms'_spins": 0.81, "shells_with_the_same_sign_of_a": "8 of 8", "same_strongest_shell": true, "mean_change_in_the_largest_principal_value_percent": 33}}, "host_crystal": {"space_group": "Fd-3m", "primitive_cell_Å": ["0.0000 1.7799 -1.7799", "-1.7799 -1.7799 0.0000", "0.0000 1.7799 1.7799"], "supercell_matrix": [[-3, 0, 3], [-3, 0, -3], [-3, -6, -3]], "nearest_image_Å": 10.7}, "run_times": ["a rough start in PBEsol or PBEsol+U, an HSE06 relaxation, and the couplings in HSE06 and then in the three other methods, in VASP (215 atoms): 1,650 s on 16 vCPUs (Intel Xeon)."]}